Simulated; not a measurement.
{"formula": "La2Rh2Au", "space_group": "Cmmm", "property": "electron–phonon coupling and superconductivity", "method": {"name": "Harmonic phonons and their coupling to the electrons by linear response in r²SCAN, without spin–orbit coupling, and then the isotropic Eliashberg equations, with an assumed μ* of 0.13, the conventional value (arXiv:cond-mat/9604124), which we take at the phonons' root mean square energy", "program": "dft", "known_error": "In our tests on 39 superconductors it gave 0.3 to 5.5 times the measured transition temperature, and typically 1.3 times, on 20 its λ was typically 1.5 times the value inferred from experiment, and a few metals that hardly superconduct, or don't, got transitions of up to 12 K."}, "notes": ["The mesh of phonons stands for a supercell 12 Å wide. The electrons' smearing of 0.4 eV, with which the phonons were calculated, can hide a weak charge-density wave. For the sums over the Fermi surface, the phonons and their coupling were interpolated onto a much denser mesh.", "Spin–orbit coupling is left out, which may matter with Au.", "Our own script gets the gap at 0 K, which is Δ and not 2Δ, from the isotropic transition by Mitrović's fit, the coherence length from that gap, and the penetration depth from λ and the plasma energy, as means over directions for a crystal without defects."], "caution": "Some of these results are doubtful; see the notes after them.", "values": {"electron_phonon_coupling_lambda": 0.66, "lambda_by_the_element_that_moves": {"La": 0.19, "Rh": 0.27, "Au": 0.21}, "three_lowest_branches_share_of_lambda_percent": 47, "most_strongly_coupled_share_of_the_zone_that_gives_half_of_lambda_percent": 42, "superconducting_temperature_K": 1.6, "superconducting_temperature_at_other_mu_star_K": {"0.10": 2.2, "0.16": 1.1}, "superconducting_temperature_anisotropic_K": 2.3, "superconducting_temperature_by_mcmillans_formula_K": 1.8, "superconducting_temperature_by_allen_and_dynes_formula_K": 1.8, "superconducting_gap_meV": 0.24, "gap_spread_percent": 120, "london_penetration_depth_nm": 66, "coherence_length_nm": 260, "sommerfeld_coefficient_with_phonon_enhancement_mJ_per_K2_per_mol_of_formula_units": 10, "states_of_both_spins_at_fermi_level_per_eV_per_atom": 0.51, "plasma_energy_eV": 3.8, "root_mean_square_fermi_speed_1e6_m_per_s": 0.51, "coupling_weighted_logarithmic_mean_phonon_energy_meV": 6.7, "coupling_weighted_root_mean_square_phonon_energy_meV": 8.9, "lambda_times_mean_square_phonon_energy_meV2": 52, "phonon_energy_below_which_half_of_lambda_lies_meV": 6.1, "highest_phonon_energy_meV": 20}, "structure": {"cell": {"a": 3.987, "b": 14.949, "c": 3.896}, "sites": [["La", "4i", 0, 0.137, 0], ["Rh", "4j", 0, 0.3177, 0.5], ["Au", "2c", 0.5, 0, 0.5]], "relaxed_in": "r²SCAN", "starting_structure": "a calculated one from the Alexandria database"}, "ground_state": {"method": "r²SCAN", "program": "dft", "energy_above_hull_meV_per_atom": 8, "magnetic_order": "none"}, "notes_on_the_results": {"notes": ["The density of states is averaged over much less than 0.1 eV, and a mean over that range differs from it.", "The anisotropic transition temperature is from equations that let the gap vary over the Fermi surface, and follow the density of states away from the Fermi level. At a quarter of that temperature, the middle 90% of the states at the Fermi level have gaps of 0.13 to 0.46 meV, a spread of 117% of their mean.", "With an eighth of the points on the mesh for the Fermi surface, λ comes out within 1%, and the transition within 0.1 K. The full mesh's density of states is within 3% of the converged one. The phonons' own mesh wasn't refined. The phonons were calculated directly at none of the wavevectors that would double the primitive cell, so an instability there could be missed."]}, "run_times": {"this_property": ["r²SCAN single point, 2 runs (5 atoms): 11 s (72 k-points) and 37 s (800 k-points) on 4 vCPUs (Intel Xeon).", "r²SCAN relaxation (5 atoms, 336 k-points, 5 steps): 34 s on 4 vCPUs (Intel Xeon).", "r²SCAN DFPT electron–phonon coupling with its ground state, Boltzmann resistivity and Eliashberg equations (5 atoms, 405 k-points, 15-point q-mesh, 7,680-point fine k- and q-mesh): 10 min on 60 vCPUs (Intel Xeon).", "Together these used 10 vCPU-hours."]}}